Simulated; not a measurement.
{"formula": "K2SO4", "space_group": "Pnma", "property": "the electronic and static permittivities, Born charges and optical vibrations at Γ", "method": {"name": "the dielectric response, starting from the crystal as relaxed in r²SCAN+D3", "program": "our DFT code", "run_in": "r²SCAN+D3", "as_run": ["Our DFT code calculated the response to a field and the vibrations at Γ by perturbation theory in r²SCAN+D3, for the relaxed crystal."], "by_quantity": ["birefringence: r²SCAN+D3, of the electrons alone, at long wavelengths; in size", "refractive index: r²SCAN+D3, of the electrons alone, at long wavelengths"], "in_general": "Perturbation theory gives the electronic permittivity and, except in most magnets, the Born charges. Where it can't take the ground state's functional, another stands in. Harmonic vibrations give the ions' part. Against measurements, r²SCAN's electronic permittivity was typically 5% off (HSE06's 2%), at worst 31% high or 66% low, and the top frequency 3%. Across 120 crystals, r²SCAN's static permittivity was typically 4% off below 20, and 21% above. Our DFT code gives the electrons' response and force constants. A repeat uses VASP. Our own scripts take slopes where runs give only forces or Berry phases, impose symmetry and sum rules, find the modes, and apply Gonze and Lee's formulas."}, "notes": ["Our DFT code calculated the response to a field and the vibrations at Γ by perturbation theory in r²SCAN+D3, for the relaxed crystal."], "structure": {"cell": {"a": 7.405, "b": 5.688, "c": 9.954}, "sites": [["K", "4c", 0.0131, 0.25, 0.2008], ["K", "4c", 0.3302, 0.25, 0.909], ["S", "4c", 0.2663, 0.25, 0.5798], ["O", "4c", 0.2016, 0.25, 0.4383], ["O", "4c", 0.4656, 0.25, 0.5848], ["O", "8d", 0.1954, 0.0371, 0.648]], "relaxed_in": "r²SCAN+D3", "starting_structure": "a measured one from the Crystallography Open Database"}, "values": {"electronic_permittivity": 2.31, "static_permittivity": 5.8, "refractive_index": 1.519, "birefringence": 0.007, "lowest_optical_vibration_at_Γ_in_cm⁻¹": 53, "highest_vibration_at_Γ_without_the_longitudinal_shift_in_cm⁻¹": 1171, "highest_vibration_at_Γ_with_the_longitudinal_shift_in_cm⁻¹": 1194}, "notes_on_the_results": {"notes": ["Electronic permittivity ε∞, with the ions held: 2.32 along a, 2.30 along b and 2.30 along c, with a mean of 2.31. Well below the gap and above the vibrations, the mean gives a refractive index of 1.519, and the birefringence is 0.007.", "Born charges in e, as means over directions: K1 +1.24, K2 +1.19, S +3.25, O1 −1.43 (principal values −2.17, −1.07 and −1.05), O2 −1.39 (principal values −2.19, −1.00 and −0.98), O3 −1.43 (principal values −2.19, −1.07 and −1.03).", "Static permittivity, with the ions free and the cell held: 5.14 along a, 6.46 along b and 5.94 along c, with a mean of 5.85. Of the 3.54 that the ions add to the mean, 0.66 comes from the vibration at 160 cm⁻¹ (kinetic energy 47% K and 45% O), 0.46 from that at 92 cm⁻¹ (87% O and 11% K) and 0.41 from that at 188 cm⁻¹ (57% K, 29% O and 13% S). The polar vibrations' mean frequency, weighted by what each adds and taken over inverse squares, is 143 cm⁻¹.", "Optical vibrations at Γ, without the longitudinal shift, run from 53 to 1171 cm⁻¹, and number 81. The lowest one's kinetic energy is 53% O and 39% K, and the highest one's 55% O and 45% S. With the field that a long polar wave brings, the highest frequency in any direction is 1194 cm⁻¹."]}, "run_times": {"this_calculation": ["Our DFT code, r²SCAN+D3 DFPT Γ-point phonons, permittivity and Born charges with their ground state (28 atoms, 24 k-points): 9.4 min on 16 vCPUs (Intel Xeon)."]}}